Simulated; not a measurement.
{"formula": "LaTiO3Br", "space_group": "C2/m", "property": "relaxed structure and formation energy", "method": {"name": "r²SCAN", "program": "dft", "known_error": "On oxides and halides in our tests, it missed measured formation enthalpies by 0.07 eV per atom and volumes by 1% on average. Its competing phases and elements may have used any of our builds. Put on one zero, their energies agreed within 0.13 meV per atom in nine of ten, but about one magnetic run in fifty ended in another state."}, "notes": ["A learned potential took the relaxation's first steps, and DFT finished it. No distortion of lower symmetry was looked for, except any that an order of spins or orbitals brings, so the crystal may be unstable against one.", "The hull is built from a list of measured and predicted phases of these elements, in the same method. Most of those were relaxed by a learned potential and then loosely by DFT, which in a few left the potential's cell as it was.", "In our tests the cohesive energies of 22 transition metals missed by 0.4 eV per atom on average, and a compound carries its elements' errors in proportion.", "A label such as O1 counts that element's sites, in the structure's order.", "Our list of phases has no other structure of this formula, so none was compared.", "In a wide-gap oxide of Ti, V, Nb, Ta, Mo or W, the gap in r²SCAN is typically 0 to 15% below the measured edge of absorption, by our tests."], "values": {"formation_energy_eV_per_atom": -3.287, "energy_above_hull_meV_per_atom": 23, "cohesive_energy_eV_per_atom": 6.37, "band_gap_eV": 3.51, "gap_is_direct": true, "least_direct_gap_eV": 3.51, "density_g_per_cm3": 4.96, "volume_Å3_per_atom": 17.56, "magnetic_order": "none", "dimensions_of_bonding": 3, "is_polar": false, "nearest_neighbours_Å": {"Ti–O": 1.86, "La–O": 2.28, "La–Br": 3.14}, "neighbours": {"La": "4 O (2 at 2.28, 1 at 2.33 and 1 at 2.64 Å) and 4 Br (2 at 3.14, 1 at 3.19 and 1 at 3.44 Å)", "Ti": "6 O at 1.86 to 2.07 Å [TiO₆ octahedron, uneven bonds, angles 78 to 102°]", "O1": "3 Ti (2 at 2.06 and 1 at 2.07 Å) and 1 La at 2.64 Å", "O2": "1 Ti at 1.87 Å and 2 La at 2.28 Å", "O3": "2 Ti at 1.86 and 2.04 Å (102° apart) and 1 La at 2.33 Å", "Br": "4 La (2 at 3.14, 1 at 3.19 and 1 at 3.44 Å)"}, "shortest_distances_of_other_pairs_Å": {"Ti–Ti": 3.03, "La–Ti": 3.48}, "lowest_mixture_of_other_formulas": [{"formula": "TiO2", "space_group": "I4_1/amd", "share_of_atoms": 0.5, "formation_energy_eV_per_atom": -3.326, "structure_is_from": "the Materials Project"}, {"formula": "LaOBr", "space_group": "P4/nmm", "share_of_atoms": 0.5, "formation_energy_eV_per_atom": -3.295, "structure_is_from": "the Materials Project"}], "energy_above_that_mixture_meV_per_atom": 23}, "structure": {"cell": {"a": 9.858, "b": 4.027, "c": 11.024, "beta": 105.62}, "sites": [["La", "4i", 0.223, 0, 0.2239], ["Ti", "4i", 0.3762, 0, 0.5568], ["O", "4i", 0.1699, 0, 0.4464], ["O", "4i", 0.3455, 0, 0.7167], ["O", "4i", 0.4277, 0, 0.3899], ["Br", "4i", 0.1093, 0, 0.9002]], "relaxed_in": "r²SCAN", "before_relaxation": {"source": "a calculated one, made by putting other elements into a structure from the Materials Project or the Crystallography Open Database and relaxing it with the learned potential PET-OMat", "space_group": "C2/m", "cell": {"a": 9.91, "b": 4.044, "c": 11.114, "beta": 105.43}, "sites": [["La", "4i", 0.2243, 0, 0.2247], ["Ti", "4i", 0.3767, 0, 0.5582], ["O", "4i", 0.1699, 0, 0.4449], ["O", "4i", 0.3454, 0, 0.718], ["O", "4i", 0.4282, 0, 0.3895], ["Br", "4i", 0.1094, 0, 0.9005]]}}, "notes_on_the_results": {"notes": ["Through its 4 O and 4 Br, La shares edges with 5 La and 3 Ti, and corners with 4 La and 1 Ti. Through its 6 O, Ti shares edges with 3 La and 3 Ti, and corners with 1 La and 2 Ti (Ti–O–Ti 155°).", "The formation energy is relative to double hcp La, ω-Ti (lower in r²SCAN than its usual form), O₂ molecules and solid Br₂.", "The TiO₂ in the mixture lies 14 meV per atom below its usual form, which is in space group P4_2/mnm (COD 9001681).", "No moments survive from a start with parallel spins.", "The band gap is direct, at a point near k = (0.64, 0, −0.24). The conduction bands are as low at the zone-boundary point k = (1, 0, −0.5), to within 0.01 eV. Here k is in the reciprocal axes of the conventional cell."]}, "run_times": {"relaxation_and_ground_state": ["The learned potential PET-MAD, first guess at the structure, which DFT may not use (12 atoms): 12 s on 4 vCPUs (Intel Xeon).", "r²SCAN single point, 2 runs (12 atoms): 17 s (48 k-points, spin-polarised) and 17 s (200 k-points) on 4 vCPUs (Intel Xeon).", "r²SCAN relaxation (12 atoms, 48 k-points, 6 steps): 21 s on 4 vCPUs (Intel Xeon).", "r²SCAN single point with band energies (12 atoms, 48 k-points, bands at 104 k-points): 8 s on 16 vCPUs (Intel Xeon).", "r²SCAN single point with band energies, 2 runs (12 atoms, 48 k-points): 11 s (bands at 34 k-points) and 14 s (bands at 22 k-points) on 4 vCPUs (Intel Xeon).", "Together these used 8.3 vCPU-minutes."]}}